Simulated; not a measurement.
{"formula": "Ca4GdO(BO3)3", "space_group": "Cm", "property": "the elastic constants, and the bulk, shear and Young's moduli", "method": {"name": "small strains, starting from the crystal as relaxed in r²SCAN", "program": "VASP 6.6.1", "run_in": "r²SCAN", "as_run": ["VASP strained the relaxed crystal, in r²SCAN."], "in_general": "The cell is strained slightly along each independent direction, its atoms are relaxed, and the elastic constants are read from the stresses, in the ground state's own method and magnetic order. The moduli are Hill's means for a dense polycrystal at 0 K. They say how a perfect crystal gives at first, and nothing of when it yields or breaks. Our DFT code, VASP or ABINIT gives the forces and stresses, and our own scripts fit the constants to them. Outside our DFT code they also relax the atoms, and they correct VASP's stress for its cutoff."}, "notes": ["VASP strained the relaxed crystal, in r²SCAN."], "structure": {"cell": {"a": 8.073, "b": 15.984, "c": 3.551, "beta": 101.33}, "sites": [["Ca", "4b", 0, 0.1127, 0], ["Ca", "4b", 0.1227, 0.3174, 0.3285], ["Gd", "2a", 0.3592, 0, 0.6722], ["B", "2a", 0.7341, 0, 0.3731], ["B", "4b", 0.3096, 0.1944, 0.755], ["O", "2a", 0.1852, 0, 0.0916], ["O", "2a", 0.5599, 0, 0.2761], ["O", "4b", 0.1523, 0.1718, 0.5576], ["O", "4b", 0.3201, 0.4253, 0.4212], ["O", "4b", 0.3284, 0.2687, 0.9516], ["O", "4b", 0.4476, 0.1429, 0.7515]], "relaxed_in": "r²SCAN", "starting_structure": "a measured one from the Crystallography Open Database"}, "values": {"bulk_modulus_in_GPa": 108, "shear_modulus_in_GPa": 44, "Young's_modulus_in_GPa": 116}, "notes_on_the_results": {"notes": ["Elastic constants in GPa (atoms relaxed under strains of about 1%, x along a and y in the plane of a and b): C₁₁ = 174, C₁₂ = 68.6, C₁₃ = 85.2, C₂₂ = 177, C₂₃ = 70.7, C₃₃ = 168, C₄₄ = 28.9, C₅₅ = 45.5, C₆₆ = 52.5, C₁₅ = 2.4, C₂₅ = −0.1, C₃₅ = 4.4, C₄₆ = 4.2.", "A polycrystal, by Hill's mean: bulk modulus 108 GPa, shear modulus 43.7 GPa, Young's modulus 116 GPa, Poisson's ratio 0.32."]}, "run_times": {"this_calculation": ["The learned potential PET-OMat, finite-difference Hessian to precondition DFT's relaxation, 9 runs (18 atoms): 12 to 17 s each on 4 vCPUs (AMD EPYC), summing to 2.2 min.", "VASP, r²SCAN relaxation in a fixed cell for the elastic constants, 5 runs (18 atoms, 81 k-points, spin-polarised): from 11 min (2 steps) to 66 min (5 steps) on 16 vCPUs, summing to 2.8 h.", "VASP, r²SCAN relaxation in a fixed cell for the elastic constants, 4 runs (18 atoms, 81 k-points, spin-polarised): from 16 min (4 steps) to 36 min (6 steps) on 32 vCPUs, summing to 96 min.", "Together these used 96 vCPU-hours."]}}